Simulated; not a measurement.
{"formula": "La3Au3Bi4", "space_group": "I-43d", "property": "relaxed structure and formation energy", "method": {"name": "r²SCAN+rVV10", "program": "our DFT code", "known_error": "On compounds with a large volume per atom in our tests, it missed measured formation enthalpies by 0.06 eV per atom and volumes by 1.7% on average. Its competing phases and elements may have used one too. Put on one zero, their energies agreed within 0.13 meV per atom in nine of ten, but about one magnetic run in fifty ended in another state."}, "notes": ["A learned potential took the relaxation's first steps, and DFT finished it. No distortion of lower symmetry was looked for, except any that an order of spins or orbitals brings, so the crystal may be unstable against one.", "The values with spin–orbit coupling rest on a further run, with no atom moved. All the others leave it out. In our tests on six compounds, our DFT code and VASP differed by 0.01 eV per atom on average in the coupling's effect on the formation energy.", "The hull is built from a list of measured and predicted phases of these elements, in the same method. Most of those were relaxed by a learned potential and then loosely by DFT, which in a few left the potential's cell as it was.", "In our tests the cohesive energies of 22 transition metals missed by 0.4 eV per atom on average, and a compound carries its elements' errors in proportion.", "Without spin–orbit coupling, which lowers free atoms of Tl, Pb, Bi and Po, the cohesive energy is too high.", "The formation energy is relative to double hcp La, fcc Au and rhombohedral Bi.", "Our list of phases has no other structure of this formula, so none was compared.", "Its band edges weren't searched for again with spin–orbit coupling, so its gap with that may be too wide. Its two gaps alone don't show whether spin–orbit coupling has inverted the bands.", "Without spin–orbit coupling, the gap in r²SCAN+rVV10 of a compound of Pb, Bi or Po can be far wider than the real one, as it is in PbTe and Bi₂Te₃.", "With spin–orbit coupling a gap in r²SCAN+rVV10 is usually too narrow, unless the bands are inverted, so it needn't be nearer the real one than the gap without."], "caution": "Some of these results are doubtful; see the notes after them.", "values": {"formation_energy_eV_per_atom": -0.946, "energy_above_hull_meV_per_atom": 0, "cohesive_energy_eV_per_atom": 4.38, "band_gap_eV": 0.59, "gap_is_direct": false, "least_direct_gap_eV": 0.61, "density_g_per_cm3": 11.1, "volume_Å3_per_atom": 27.59, "magnetic_order": "none", "formation_energy_with_spin_orbit_eV_per_atom": -0.929, "band_gap_with_spin_orbit_eV": 0.39, "least_direct_gap_with_spin_orbit_eV": 0.45, "dimensions_of_bonding": 3, "is_polar": false, "nearest_neighbours_Å": {"Au–Bi": 2.91, "La–Au": 3.16}, "neighbours": {"La": "4 Au at 3.16 Å and 8 Bi (4 at 3.53 and 4 at 3.62 Å)", "Au": "4 Bi at 2.91 Å and 4 La at 3.16 Å", "Bi": "3 Au at 2.91 Å and 6 La (3 at 3.53 and 3 at 3.62 Å)"}, "shortest_distances_of_other_pairs_Å": {"Bi–Bi": 3.81}, "lowest_mixture_of_other_formulas": [{"formula": "LaAuBi2", "space_group": "P4/nmm", "share_of_atoms": 0.4, "formation_energy_eV_per_atom": -0.734, "structure_is_from": "the Materials Project"}, {"formula": "LaAu2Bi", "space_group": "P6_3/mmc", "share_of_atoms": 0.4, "formation_energy_eV_per_atom": -0.783, "structure_is_from": "OQMD"}, {"formula": "LaBi", "space_group": "Fm-3m", "share_of_atoms": 0.2, "formation_energy_eV_per_atom": -1.305, "structure_is_from": "the Materials Project"}], "energy_above_that_mixture_meV_per_atom": -78}, "structure": {"cell": {"a": 10.334}, "sites": [["La", "12a", 0.375, 0, 0.25], ["Au", "12b", 0.875, 0, 0.25], ["Bi", "16c", 0.0874, 0.0874, 0.0874]], "relaxed_in": "r²SCAN+rVV10", "before_relaxation": {"source": "a calculated one from the Materials Project", "space_group": "I-43d", "cell": {"a": 10.393}, "sites": [["La", "12a", 0.375, 0, 0.25], ["Au", "12b", 0.875, 0, 0.25], ["Bi", "16c", 0.0868, 0.0868, 0.0868]]}}, "notes_on_the_results": {"notes": ["With a gap as narrow as this crystal's, r²SCAN+rVV10 can put the wrong valley lowest, as it does in Ge.", "The relaxed crystal is itself among the listed phases, one from the Materials Project, and the Materials Project or the COD lists a sample in its space group.", "No moments survive from a start with parallel spins.", "The band gap is indirect, from a point near k = (0.44, 0, 0) to a point near k = (0.58, 0, 0). At their nearest, the two edges' k-points lie 0.08 Å⁻¹ apart. The least direct gap lies at a point near k = (0.58, 0, 0). Here k is in the reciprocal axes of the conventional cell."]}, "run_times": {"relaxation_and_ground_state": ["Our DFT code, r²SCAN+rVV10 single point, 4 runs (20 atoms): from 17 s (3×3×3 k-mesh) to 36 s (5×5×5 k-mesh) on 4 vCPUs (AMD EPYC), summing to 2.0 min.", "Our DFT code, r²SCAN+rVV10 relaxation (20 atoms, 32 k-points, 4 steps): 12 s on 16 vCPUs (AMD EPYC).", "Our DFT code, r²SCAN+rVV10 single point with band energies, 3 runs (20 atoms, 4×4×4 k-mesh): from 20 s (bands at 12 k-points) to 26 s (bands at 28 k-points) on 16 vCPUs (AMD EPYC), summing to 67 s.", "Our DFT code, r²SCAN+rVV10+SOC single point with band energies (20 atoms, 3×3×3 k-mesh, bands at 10 k-points): 43 s on 16 vCPUs (AMD EPYC).", "Together these used 40 vCPU-minutes."]}}